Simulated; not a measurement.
{"formula": "LaS2", "space_group": "Pnma", "property": "effective masses", "method": {"name": "r²SCAN without spin–orbit coupling or phonons, as the bare bands' conductivity masses, averaged over each edge's carriers at 300 K", "program": "The DFT code and BoltzTraP2 26.3.1", "known_error": "In our tests against HSE06 with spin–orbit coupling, r²SCAN's mean masses were 8% off for the electrons of 12 semiconductors and 13% off for the holes of nine, which were mostly too light."}, "notes": ["A carrier's mass is the harmonic mean over directions.", "The distance to the next band is the least at one k-point, among the states within 0.1 eV of the edge.", "Coordinates of k are in the reciprocal axes of the conventional cell."], "structure": {"cell": {"a": 8.185, "b": 16.42, "c": 4.165}, "sites": [["La", "8d", 0.1301, 0.1116, 0.2161], ["S", "4c", 0.0995, 0.25, 0.6591], ["S", "4c", 0.3939, 0.25, 0.1432], ["S", "8d", 0.1255, 0.5672, 0.2378]], "relaxed_in": "r²SCAN", "starting_structure": "a calculated one from the Materials Project"}, "values": {"electron_mass_mₑ": 0.45, "electron_masses_by_direction_mₑ": {"along a": 0.37, "along c": 0.41, "along b": 0.63}, "electron_density_of_states_mass_mₑ": 0.45, "effective_density_of_conduction_states_at_300_K_per_cm3": 7.6e+18, "conduction_bottom_at": "Γ", "distance_to_the_next_conduction_band_eV": 0.31, "hole_mass_mₑ": 0.8, "hole_masses_by_direction_mₑ": {"along a": 0.42, "along c": 0.77, "along b": 11}, "hole_density_of_states_mass_mₑ": 2.6, "effective_density_of_valence_states_at_300_K_per_cm3": 1.1e+20, "valence_top_at": "near k = (0.4, 0, 0.47)", "distance_to_the_next_valence_band_eV": 0.0}, "ground_state": {"method": "r²SCAN", "program": "dft", "energy_above_hull_meV_per_atom": 0, "magnetic_order": "none"}, "notes_on_the_results": {"notes": ["The remaining notes are on the crystal's structure and ground state.", "The crystal's relaxation began in space group Pna2_1 with 24 atoms in the primitive cell, and ended within 0.03 Å of the higher symmetry of space group Pnma.", "At its size, the gap in r²SCAN is typically 20 to 40% too narrow, by our tests, and can be under half the real one."]}, "run_times": {"this_property": ["r²SCAN single point with band energies, 6 runs (24 atoms, 40 k-points): from 16 s (bands at 28 k-points) to 2.2 min (bands at 320 k-points) on 16 vCPUs (AMD EPYC), summing to 7.5 min.", "r²SCAN single point with band energies (24 atoms, 40 k-points, bands at 1 k-point): 31 s on 4 vCPUs (AMD EPYC).", "BoltzTraP2, band interpolation and Boltzmann transport (24 atoms, 6 bands, 629 irreducible k-points): 10 s on 4 vCPUs (AMD EPYC).", "Together these used 2.0 vCPU-hours."]}}